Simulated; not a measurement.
{"formula": "RbCr2HfO8", "space_group": "C2/m", "property": "magnetic ordering temperature, exchange couplings and magnons", "method": {"name": "r²SCAN linear response, with a classical Monte Carlo", "program": "The DFT code and UppASD 6.0.2"}, "notes": ["These values belong to the calculated collinear order, which may well not be the real one, and another order would have others.", "The spins are turned slightly, with all the electrons free to relax, and the energy is mapped on E = −Σ J e·e over pairs of unit vectors, so a positive J favours parallel spins.", "The response leaves out the U with which the crystal was relaxed.", "The Curie–Weiss temperature is much rougher than an ordering temperature, and can have the wrong sign where couplings compete.", "A coupling's neighbours are the number of such pairs that an atom of its first site has, on average.", "The values leave out spin–orbit coupling.", "The remaining notes are on the crystal's structure and ground state.", "r²SCAN+U can choose the wrong magnetic order, or give one to a crystal that really has none."], "caution": "Some of these results are doubtful; see the notes after them.", "structure": {"cell": {"a": 9.253, "b": 5.638, "c": 8.086, "beta": 93.91}, "sites": [["Rb", "2a", 0, 0, 0], ["Cr", "4i", 0.3631, 0, 0.7154], ["Hf", "2c", 0, 0, 0.5], ["O", "4i", 0.2129, 0, 0.587], ["O", "4i", 0.3215, 0, 0.904], ["O", "8j", 0.0409, 0.2539, 0.3241]], "relaxed_in": "r²SCAN+U (U = 1 eV on Cr)", "starting_structure": "a calculated one from the Alexandria database"}, "values": {"curie_temperature_K": 122, "mean_field_temperature_K": 208, "curie_weiss_temperature_K": 208, "model_keeps_the_order": true, "magnon_bandwidth_meV": 329, "spin_wave_stiffness_meV_Å2": 396, "exchange_stiffness_pJ_per_m": 0.75, "mean_spins_with_what_they_induce_μB": {"Cr": 0.5}, "chief_couplings": [{"pair": "Cr–Cr", "distance_Å": 4.44, "neighbours": 1, "J_meV": -0.6}, {"pair": "Cr–Cr", "distance_Å": 4.84, "neighbours": 2, "J_meV": 13.7}, {"pair": "Cr–Cr", "distance_Å": 5.42, "neighbours": 4, "J_meV": 3.7}, {"pair": "Cr–Cr", "distance_Å": 5.64, "neighbours": 2, "J_meV": -0.22}, {"pair": "Cr–Cr", "distance_Å": 5.9, "neighbours": 2, "J_meV": 0.18}, {"pair": "Cr–Cr", "distance_Å": 7.18, "neighbours": 2, "J_meV": 4.2}, {"pair": "Cr–Cr", "distance_Å": 7.35, "neighbours": 1, "J_meV": 7.0}]}, "ground_state": {"method": "r²SCAN+U", "program": "dft", "energy_above_hull_meV_per_atom": 67, "magnetic_order": "ferromagnetic", "kind_of_order_is_decided_in_this_method": false}, "notes_on_the_results": {"notes": ["An oxide or a halide without a gap is often a false metal, whose couplings can be far from the real crystal's.", "In this calculation it is a metal.", "All of one atom's couplings add up to: Cr +53.7 meV. The model fades them out between 12 and 24 Å, and each sum is of the faded ones, though the chief couplings are given whole.", "In the model this order is stable against every small turn, so no spiral, canting or other order lies lower.", "Moments this small change their size as they turn, which the model leaves out, so the temperatures may be wrong by a factor of two or more.", "The magnons are from linear spin-wave theory without anisotropy. Their stiffness is the geometric mean of three principal values that run from 80 to 890 meV Å². The higher magnons would be broadened by the electrons' spin flips. The model holds these small moments at a fixed size, so its magnons may be far off.", "The response is on a k-mesh of 405 points, with a smearing of 0.1 eV.", "A metal's distant couplings converge slowly. In our test on 142 metals of up to 16 atoms, by the force theorem, a k-mesh 1.5 times as fine, with the couplings faded out by 36 Å, changed the mean-field temperature by a median 1%. It changed those stiffnesses and magnon speeds that we would give as values by a median 3%, and one in ten by over 14%, and it reversed the order's stability against small turns in 9 of the metals.", "The remaining notes are on the crystal's structure and ground state.", "The magnetic order is undecided, since the lowest states are too close to rank with confidence.", "The ground state's Fermi level lies about 0.4 eV above a gap of about 2.1 eV, with 1 electron between them for every 12 atoms.", "The crystal comes out as a metal with its U, which suits insulators: a U favours moments, and an order of charges or orbitals that would open a gap can be missed."]}, "run_times": {"this_property": ["r²SCAN single point (12 atoms, 75 k-points, spin-polarised, light settings): 27 s on 4 vCPUs (Intel Xeon).", "r²SCAN single point with exchange couplings (12 atoms, 405 k-points, spin-polarised): 5.2 min on 8 vCPUs (Intel Xeon).", "UppASD, classical Heisenberg Monte Carlo temperature scan with the model's ground state and spin waves (2 spins and 541 couplings per cell, supercells of some thousands of spins): 3.3 min on 2 vCPUs (AMD EPYC).", "Together these used 50 vCPU-minutes."]}}